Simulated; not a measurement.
{"material": "amorphous SiO₂/largely crystalline HfO₂ with an oxide layer of 75% Rb and 25% Mg", "family": "dipole layers between amorphous silica and largely crystalline hafnia", "design": {"dopant": "Rb", "codopant": "Mg", "share": 25}, "added_cations_1e14_per_cm2": {"Mg": 1.81, "Rb": 5.44}, "method": "Learned potentials made this structure. NEP89 quenched the two films, and PET-MAD relaxed them, and then, with every mass set to 25 u, melted the middle of the stack at 5000 K, held it at 3200 K for 4.5 ps, cooled it to 1400 K in 9 ps and then to 100 K, and relaxed it. r²SCAN at 500 eV (PAW, Γ point, dipole correction) then relaxed it for up to 12 steps, towards 0.12 eV/Å. Atoms tagged 0 stayed where the potentials put them, and those tagged 2 moved as one body. The undoped stacks' and crystalline oxides' values were calculated beforehand in the DFT code, with the same PAW files. A threshold shift is the vacuum step of a blank, which is the same stack with a layer of HfO₂, less this stack's.", "check_against_measurements": "This method missed its check: for six elements, differences between mean shifts were 0.32 V off, where 0.25 was allowed and predicting no change gives 0.44. That supports a large change's direction, and not its size. The other quantities are unchecked. No measured shift was compared for Rb.", "limits": "There is no silicon channel, gate metal or fixed charge, and the layer was put at the interface by hand. The potentials have no explicit long-range electrostatics. PET-MAD's energies favour large dipoles more than r²SCAN's do, so it probably exaggerates differences between layers. The slab's free faces can set its gap. The melt's height is fixed by an assumed volume for each oxide, which the added thickness mostly repeats.", "note": "This is one small glass. Its step scatters from glass to glass by 0.6 to 1.2 V, depending on the layer, so only the mean of many is a prediction. A state's shares are as the DFT code divides it among the atoms, and another division would give other shares.", "zero_of_the_shifts": "The blank only adds HfO₂ to HfO₂, which should shift nothing, yet its vacuum step lies 0.26 ± 0.05 V from that of the stack with no layer, for an unknown cause. So the zero of these shifts is unsure by about that much, and those from the blank were mostly more negative than the measured ones.", "threshold_shift_of_all_cells_V": {"mean": -1.719, "standard_error": 0.12, "cells": 122, "mean_from_the_stack_with_no_layer": -1.463}, "r2SCAN": {"vacuum_step_hafnia_less_silica_eV": 0.104, "slab_gap_eV": 3.401, "highest_filled_state_shares": {"Si": 0.0, "O": 0.9, "Hf": 0.06, "Rb": 0.03, "Mg": 0.0}, "lowest_empty_state_shares": {"Si": 0.16, "O": 0.62, "Hf": 0.01, "Rb": 0.07, "Mg": 0.13}, "threshold_shift_V": -1.899, "largest_force_left_eV_per_angstrom": 0.561, "dopants": {"Mg": {"effective_coordination_number": 3.41, "oxygen_bond_angstrom": 1.915, "share_of_its_oxygens_on_Si": 0.17, "share_of_its_oxygens_on_Hf": 0.83}, "Rb": {"effective_coordination_number": 4.67, "oxygen_bond_angstrom": 2.788, "share_of_its_oxygens_on_Si": 0.35, "share_of_its_oxygens_on_Hf": 0.65}}, "Si_O_Si_bridges": 47, "oxygens_on_one_Si": 2, "O_O_bonds": 0}, "structure_from_the_learned_potentials": {"cell_angstrom": [10.5, 10.5, 29.0], "elements": "Si O O Si O O Si O O O O O O O O O O O Si Si O Si O O O O Si Si O O Si O O Si Si O Si O Si Si O O O O Si Si O O O O O O O Si Si O O O Si Si Si O O Si O O O Si O O O Si O O O O Hf O O O O Hf O O O O Hf O O O O O O Hf O Hf O O Hf O O O O Hf Hf Hf Hf Hf O Hf Hf Hf Hf O Hf Hf Hf O Hf O O O O Hf O Hf O O O O O O O O O O Hf O O Hf O Hf O O Rb Rb O Rb Mg Rb O Rb Mg O Rb O O", "tags": "0010011010001101100100001001101110110010011110000110110111001001011101011112112111121122221212222122122211212111212211221112211122121222112221121111111111111", "positions_angstrom": [[9.808, 4.388, 6.025], [6.827, 3.411, 7.818], [9.802, 6.923, 12.183], [0.954, 9.727, 6.472], [6.502, 7.398, 5.476], [4.925, 6.76, 9.89], [3.0, 4.512, 9.183], [2.878, 5.903, 8.381], [8.427, 7.343, 9.866], [0.759, 0.532, 5.486], [5.803, 4.938, 6.028], [9.678, 7.114, 7.48], [5.404, 5.593, 12.236], [4.463, 1.528, 11.658], [9.866, 4.404, 7.639], [3.015, 8.306, 9.319], [9.692, 1.335, 12.008], [4.779, 7.23, 7.313], [6.358, 0.833, 6.46], [8.748, 0.28, 11.231], [8.28, 4.0, 5.63], [10.03, 7.358, 5.917], [0.396, 3.266, 5.532], [7.738, 0.859, 7.359], [6.249, 4.549, 10.009], [0.888, 8.255, 5.791], [6.811, 3.658, 6.222], [10.439, 8.43, 12.346], [3.16, 9.922, 11.388], [4.859, 0.7, 7.176], [10.5, 4.131, 9.113], [3.286, 7.304, 11.824], [6.504, 3.118, 12.174], [3.263, 0.778, 7.61], [5.809, 3.375, 9.013], [3.309, 4.865, 10.768], [3.914, 7.117, 8.656], [10.159, 9.804, 7.494], [6.05, 1.744, 11.346], [6.037, 6.415, 6.671], [4.265, 3.652, 8.637], [0.435, 3.527, 12.692], [6.086, 1.973, 9.754], [1.592, 3.819, 8.973], [4.241, 6.13, 11.221], [0.844, 1.93, 6.337], [7.196, 6.24, 7.83], [6.655, 10.052, 5.479], [10.175, 5.834, 5.35], [1.761, 1.707, 11.24], [10.179, 5.467, 9.99], [2.39, 1.992, 6.9], [1.012, 8.515, 11.103], [3.125, 0.949, 10.849], [7.415, 8.677, 5.873], [9.155, 9.375, 11.933], [10.066, 2.937, 10.119], [3.272, 0.944, 9.232], [9.21, 0.554, 8.006], [8.287, 7.394, 8.248], [0.301, 2.472, 11.549], [6.299, 2.237, 5.615], [8.869, 8.301, 5.229], [2.601, 8.507, 10.893], [10.222, 1.77, 7.537], [8.011, 5.309, 11.688], [7.163, 0.6, 11.663], [6.561, 4.637, 11.561], [7.6, 8.695, 7.516], [8.961, 0.323, 9.614], [2.43, 9.941, 7.14], [9.108, 6.252, 10.892], [6.192, 9.234, 16.187], [4.56, 0.26, 18.085], [8.015, 8.122, 18.035], [6.254, 9.054, 23.76], [6.132, 4.254, 18.168], [9.735, 0.203, 20.109], [2.756, 9.057, 23.762], [2.773, 5.561, 20.051], [9.765, 7.971, 19.783], [9.714, 9.385, 18.215], [6.204, 5.487, 20.113], [4.501, 6.651, 21.757], [9.81, 5.482, 20.118], [6.478, 3.495, 16.479], [4.499, 2.653, 23.334], [9.752, 6.615, 23.718], [1.003, 9.376, 21.948], [2.753, 3.802, 23.771], [4.389, 8.251, 17.988], [6.25, 1.36, 23.704], [0.944, 0.324, 18.11], [2.753, 10.491, 22.228], [0.995, 1.405, 21.749], [6.255, 10.492, 22.232], [4.499, 1.401, 21.748], [1.0, 5.676, 17.988], [9.754, 10.495, 22.234], [9.754, 9.059, 23.766], [8.022, 5.28, 18.172], [4.504, 9.374, 21.942], [8.003, 1.404, 21.752], [4.504, 7.907, 23.338], [0.825, 1.563, 19.628], [7.985, 1.406, 19.678], [1.0, 2.653, 23.338], [2.776, 4.493, 17.911], [6.248, 3.802, 23.761], [1.021, 6.921, 19.612], [8.014, 6.762, 19.617], [9.952, 4.314, 18.185], [8.006, 7.908, 23.339], [7.951, 0.216, 18.09], [6.251, 5.242, 22.237], [2.752, 5.243, 22.244], [4.48, 6.874, 19.613], [4.174, 3.097, 18.523], [1.004, 7.909, 23.343], [9.751, 1.363, 23.709], [2.728, 8.155, 19.866], [2.75, 4.065, 16.081], [9.496, 2.652, 19.317], [9.753, 5.245, 22.245], [8.006, 6.653, 21.756], [2.685, 9.542, 18.333], [4.58, 5.631, 17.966], [6.246, 0.181, 20.107], [8.004, 4.127, 21.951], [8.007, 9.376, 21.946], [9.841, 3.728, 16.408], [2.753, 6.614, 23.715], [1.366, 3.17, 18.641], [2.749, 1.36, 23.699], [1.002, 4.129, 21.956], [6.256, 6.612, 23.709], [6.307, 9.343, 18.219], [6.47, 2.679, 19.458], [4.498, 4.124, 21.946], [8.001, 2.656, 23.338], [9.75, 3.804, 23.771], [4.656, 1.519, 19.604], [2.703, 9.506, 16.181], [0.999, 6.656, 21.761], [8.067, 7.252, 15.555], [1.697, 5.465, 13.942], [9.734, 9.462, 16.25], [7.922, 0.776, 15.435], [0.94, 8.903, 15.676], [8.537, 3.908, 14.216], [2.744, 0.561, 20.002], [4.475, 1.95, 15.738], [4.405, 8.715, 16.114], [6.238, 7.968, 19.757], [1.044, 1.907, 15.616], [0.591, 8.542, 13.78], [1.04, 8.296, 17.942]]}, "structure_after_r2SCAN": {"cell_angstrom": [10.5, 10.5, 29.0], "elements": "Si O O Si O O Si O O O O O O O O O O O Si Si O Si O O O O Si Si O O Si O O Si Si O Si O Si Si O O O O Si Si O O O O O O O Si Si O O O Si Si Si O O Si O O O Si O O O Si O O O O Hf O O O O Hf O O O O Hf O O O O O O Hf O Hf O O Hf O O O O Hf Hf Hf Hf Hf O Hf Hf Hf Hf O Hf Hf Hf O Hf O O O O Hf O Hf O O O O O O O O O O Hf O O Hf O Hf O O Rb Rb O Rb Mg Rb O Rb Mg O Rb O O", "tags": "0010011010001101100100001001101110110010011110000110110111001001011101011112112111121122221212222122122211212111212211221112211122121222112221121111111111111", "positions_angstrom": [[9.808, 4.388, 6.025], [6.827, 3.411, 7.818], [9.782, 7.022, 12.119], [0.954, 9.727, 6.472], [6.502, 7.398, 5.476], [4.904, 6.738, 9.89], [2.999, 4.513, 9.19], [2.878, 5.903, 8.381], [8.402, 7.331, 9.856], [0.759, 0.532, 5.486], [5.803, 4.938, 6.028], [9.678, 7.114, 7.48], [5.4, 5.627, 12.231], [4.425, 1.533, 11.641], [9.866, 4.404, 7.639], [3.049, 8.342, 9.272], [9.651, 1.393, 11.973], [4.779, 7.23, 7.313], [6.358, 0.833, 6.46], [8.707, 0.364, 11.181], [8.28, 4.0, 5.63], [10.03, 7.358, 5.917], [0.396, 3.266, 5.532], [7.738, 0.859, 7.359], [6.284, 4.555, 10.021], [0.888, 8.255, 5.791], [6.811, 3.658, 6.222], [10.424, 8.533, 12.172], [3.148, 9.913, 11.388], [4.859, 0.7, 7.176], [10.5, 4.139, 9.111], [3.231, 7.312, 11.768], [6.449, 3.132, 12.182], [3.263, 0.778, 7.61], [5.814, 3.396, 9.025], [3.314, 4.843, 10.766], [3.914, 7.117, 8.656], [10.159, 9.804, 7.494], [6.008, 1.767, 11.353], [6.037, 6.415, 6.671], [4.265, 3.652, 8.637], [0.473, 3.641, 12.523], [6.07, 1.991, 9.758], [1.59, 3.824, 8.961], [4.211, 6.127, 11.234], [0.844, 1.93, 6.337], [7.196, 6.24, 7.83], [6.655, 10.052, 5.479], [10.175, 5.834, 5.35], [1.708, 1.667, 11.187], [10.163, 5.466, 9.987], [2.39, 1.992, 6.9], [0.984, 8.551, 10.917], [3.094, 0.939, 10.844], [7.415, 8.677, 5.873], [9.113, 9.416, 11.745], [10.034, 2.913, 10.043], [3.27, 0.933, 9.224], [9.21, 0.554, 8.006], [8.287, 7.394, 8.248], [0.278, 2.502, 11.489], [6.299, 2.237, 5.615], [8.869, 8.301, 5.229], [2.587, 8.518, 10.834], [10.222, 1.77, 7.537], [8.015, 5.33, 11.72], [7.129, 0.621, 11.648], [6.559, 4.655, 11.589], [7.6, 8.695, 7.516], [8.925, 0.378, 9.58], [2.43, 9.941, 7.14], [9.096, 6.253, 10.891], [6.045, 10.538, 15.568], [4.48, 1.331, 17.486], [7.963, 9.179, 17.297], [6.224, 10.12, 23.14], [6.056, 5.302, 17.66], [9.696, 1.234, 19.482], [2.726, 10.122, 23.142], [2.728, 6.622, 19.423], [9.715, 9.021, 19.114], [9.666, 10.456, 17.577], [6.173, 6.556, 19.485], [4.47, 7.717, 21.138], [9.806, 6.541, 19.474], [6.393, 4.575, 15.935], [4.468, 3.719, 22.714], [9.722, 7.681, 23.099], [0.972, 10.441, 21.329], [2.722, 4.868, 23.152], [4.375, 9.311, 17.351], [6.22, 2.426, 23.085], [0.917, 1.342, 17.545], [2.722, 11.556, 21.609], [0.964, 2.471, 21.129], [6.224, 11.557, 21.612], [4.468, 2.466, 21.128], [0.981, 6.696, 17.336], [9.723, 11.561, 21.615], [9.724, 10.124, 23.147], [7.995, 6.298, 17.578], [4.473, 10.439, 21.323], [7.972, 2.47, 21.133], [4.474, 8.973, 22.719], [0.794, 2.594, 19.042], [7.961, 2.435, 19.069], [0.97, 3.719, 22.719], [2.764, 5.51, 17.352], [6.217, 4.868, 23.142], [0.986, 7.95, 18.979], [7.975, 7.833, 18.956], [9.944, 5.331, 17.626], [7.975, 8.973, 22.72], [7.942, 1.291, 17.441], [6.22, 6.308, 21.618], [2.721, 6.308, 21.624], [4.447, 7.95, 18.99], [4.157, 4.192, 18.062], [0.973, 8.975, 22.724], [9.72, 2.428, 23.09], [2.691, 9.212, 19.24], [2.826, 4.926, 15.571], [9.467, 3.678, 18.718], [9.722, 6.311, 21.625], [7.976, 7.719, 21.137], [2.66, 10.606, 17.737], [4.535, 6.691, 17.366], [6.224, 1.21, 19.462], [7.973, 5.193, 21.332], [7.976, 10.442, 21.327], [9.793, 4.77, 15.819], [2.722, 7.68, 23.095], [1.327, 4.209, 18.066], [2.718, 2.426, 23.08], [0.971, 5.194, 21.337], [6.225, 7.677, 23.09], [6.279, 10.431, 17.579], [6.454, 3.699, 18.858], [4.468, 5.19, 21.327], [7.97, 3.722, 22.719], [9.72, 4.87, 23.151], [4.629, 2.549, 19.02], [2.647, 10.6, 15.579], [0.968, 7.722, 21.141], [7.988, 9.244, 14.474], [1.103, 5.89, 13.93], [9.826, 10.644, 15.622], [8.148, 2.398, 14.925], [0.946, 9.722, 15.267], [8.007, 5.981, 14.64], [2.712, 1.605, 19.404], [4.552, 2.934, 15.06], [4.337, 9.83, 15.493], [6.221, 9.027, 19.106], [1.103, 2.707, 15.169], [0.552, 8.795, 13.587], [1.009, 9.308, 17.3]]}, "run_times": ["melt and quench of 2 cells with the learned potential PET-MAD, 64 runs (157 atoms): 2,213 to 6,063 s each on 4 vCPUs (AMD EPYC, Intel Xeon).", "r²SCAN relaxation, 122 runs (157 atoms): 121 to 1,077 s each on 16 vCPUs (AMD EPYC, Intel Xeon).", "HSE06 single point, 4 runs (157 atoms): 434 to 821 s each on 16 vCPUs (AMD EPYC, Intel Xeon)."]}